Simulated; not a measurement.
{"fragment": "SiH2I", "formula": "SiH2I", "covered_by": "PF3*, 7 in the cell, or 4.4 a nm²", "face": "PtSi(011)", "about": "Part of a network of reactions for the thermal atomic layer deposition of PtSi on itself. The slab was cut from the crystal at rev-vdW-DF2's lattice (a = 5.657, b = 3.626, c = 5.967 Å), and is 8.2 Å thick, with its lowest 50% of atoms held and Si outermost. In rev-vdW-DF2 it had the lowest surface energy of 37 endings of 9 low-index faces that aren't polar, each in its smallest cell, at chemical potentials midway between those of the film's equilibria with its two neighbouring solids. In rev-vdW-DF2's tests of this slab with Cl, CO and an adatom, a finer k-mesh than the energies' moved an energy of adsorption by up to 0.02 eV (1.4%), and more held layers by 0.11 eV (9.7%), where the percentages are of those energies' mean size.", "method": "Plane-wave PAW DFT in our DFT code. rev-vdW-DF2 made the structures and vibrations, from starts that learned potentials proposed, and r²SCAN+rVV10, optB88-vdW and RPBE are single points on those structures. optB88-vdW is close kin to rev-vdW-DF2, so their agreement shows little. RPBE has no dispersion, so it binds large fragments too weakly, to the slab and to each other. A star marks what is adsorbed. Energies are electronic, with no zero-point energy unless they say so. PET-MAD ran with D3 dispersion. The slab is Pt48Si48, with its lowest 48 atoms held, in a cell of 1.58 nm² by 25 Å, with a dipole correction. Its k-mesh is 2×2 shifted for structures and 2×2 shifted for energies, which are extrapolated from a Gaussian smearing of 0.2 eV. Each energy had a search for lower electronic states. rev-vdW-DF2's also tested for a magnet, and the other methods have spin only where it found one. In a bond or a structure the slab's atoms are marked (s) and the layer's (l), and z is from the slab's highest atom under the layer alone. Atoms count as bonded within 1.22 times the sum of their covalent radii plus 0.1 Å, and hollows of different stacking aren't told apart. Wavenumbers are with the slab held still, so by the reduced mass the stretch of a bond to one of its atoms is too low, by up to about half where that atom is much the lighter. The layer is held still too, so the stretch of a heavy atom's bond to one of its light atoms can be several times too low. The layer's copies are spectators, and whatever the equation names is added to them. Every structure has that same count, which stay whole on the slab but are arranged anew, and its energy is taken against the layer alone, as its own search arranged it, which needn't be the lowest way. What is added can squeeze the spectators into the rest of a small cell, which can cost more than on a wide face at this coverage. Only a metal atom that is added, bare or in a complex, may bond to spectators, and not if one of its ligands is their like. Any other bond to one counts as another species, and so as another step. Whether such a layer would form, or last at a process's temperature, isn't tested here.", "the_layer_alone_in_rev-vdW-DF2": {"copies_by_their_bonds": {"P to 1 Pt": 3, "P to 1 Si": 2, "P to 2 Si": 2}}, "known_errors": ["Against 9 binding energies of H, O and small molecules on Ru, Rh and Ir, derived from measurements, the mean absolute error was 0.33 eV (29% of the mean size) in rev-vdW-DF2, 0.49 (43%) in r²SCAN+rVV10, 0.33 (29%) in optB88-vdW and 0.29 (25%) in RPBE. In rev-vdW-DF2, all of them were too strong. RPBE's error is mostly that of NH₃ and two alkanes, which it binds too weakly or not at all. In rev-vdW-DF2, 7 differences between them of over 0.2 eV (0.61 on average) were 25% off, and 100% had the right sign. So rev-vdW-DF2 missed our pass mark (0.2 eV and 25%, with differences under 50% off and 85% right in sign). Trends between faces are barely tested. No measured case had a halogen, a precursor or a large ligand, or was on Mo or a compound.", "That check is of clean faces. Among spectators only two values were checked, water's binding among O on Ru and CO's barrier to burning among O on Rh (with 0.44 of a layer, against the measured 0.5), and the mean absolute error was 0.18 eV (20% of the mean size) in rev-vdW-DF2, 0.33 (37%) in r²SCAN+rVV10, 0.18 (21%) in optB88-vdW and 0.27 (30%) in RPBE. These are too few for a pass.", "A lower arrangement may exist. A fragment that is no step's reactant has seldom had such a start.", "Of 161 random states and tops on covered faces, a search twice as long from another seed found one lower by over 0.1 eV for 29 (18%), by 1.12 eV at most, and only a higher one for 25. It found one for 1 of the 2 that had none.", "In 14 random cases with no spin in the narrower cells, VASP's r²SCAN+rVV10 gave the saddles' heights over their two ends within 0.008 eV of this program's on average (1.0% of their mean size), and 0.04 eV at worst."], "search": "The learned potential PET-MAD relaxed 64 starts, and then 32 changes to the lowest. Some were set aside, as a spectator rose out of contact with the slab (28 starts); a spectator broke up (6 starts); it broke up (2 starts). Another learned potential relaxed the lowest again. DFT relaxed 3 of the proposed structures.", "reaction": "SiH4(g) + HI(g) → SiH2I* + 1.5 H2(g)", "its_energy_eV": {"covered": {"r²SCAN+rVV10": -1.57, "optB88-vdW": -1.61, "RPBE": -0.03, "signs": "too near zero to tell"}, "clean": {"rev-vdW-DF2": -1.79, "r²SCAN+rVV10": -1.99, "optB88-vdW": -1.82, "RPBE": -1.23}}, "rise_from_the_clean_face_eV": {"r²SCAN+rVV10": 0.41, "optB88-vdW": 0.21, "RPBE": 1.19, "signs": "agree"}, "in_rev-vdW-DF2": {"bonded": "Si to 1 Si", "bonded_on_the_clean_face": "Si to 1 Si", "bonds_to_the_slab_Å": {"Si1–Si(s)": [2.35]}, "own_bonds_Å": {"Si1–H2": 1.49, "Si1–H3": 1.48, "Si1–I4": 2.48}, "bader_charge_e": 0.12, "bader_charges_e": {"Si1": 1.78, "H2": -0.6, "H3": -0.61, "I4": -0.46}, "work_function_eV": {"the_layer_alone": 4.98, "with_it": 5.12}, "wavenumbers_cm-1": "32 52 67 156 274 339 450 602 696 908 2199 2231", "to_the_nearest_spectators_Å": ["H3–F(l) 2.29", "H2–F(l) 2.75", "Si1–F(l) 3.38"], "structure_Å": "Si1 0.00 0.00 2.08; H2 0.16 -1.28 2.82; H3 -1.31 0.60 2.42; I4 1.74 1.53 2.97; Si(s) 0.37 -0.24 -0.23; F(l) -1.93 2.79 2.15; F(l) -1.44 -3.51 2.80; F(l) 1.50 -3.03 1.87"}, "doubts": ["Some of these results are doubtful; see the notes after them."], "notes_on_the_results": {"doubts": ["SiH2I*, with the layer, moves an atom of the slab by about 1.55 Å, so it doesn't simply lie on the face as that was cut.", "In rev-vdW-DF2 1 of 3 starts of SiH2I* didn't stay as they were. The lowest of those bonded to a spectator, or changed or pushed off one, 0.19 eV below the given state, which may be short-lived."]}, "run_times": ["a search for a fragment's layers with the learned potential PET-MAD (144 atoms): 4,446 s on 16 vCPUs (AMD EPYC).", "anneals by molecular dynamics, and relaxations with a learned potential, and not DFT (124 atoms): 162 s on one shared H100.", "relaxations with a learned potential, and not DFT, 2 runs (124 to 128 atoms): 1 to 2 s each on one shared H100.", "rev-vdW-DF2 relaxation of a slab in our DFT code, 8 runs (124 to 128 atoms): 242 to 2,667 s each on 16 vCPUs (AMD EPYC, Intel Xeon).", "rev-vdW-DF2 single point on a slab in our DFT code, with a search for lower electronic states, 3 runs (124 to 128 atoms): 105 to 496 s each on 16 vCPUs (AMD EPYC, Intel Xeon).", "a search for a fragment's poses with the learned potential PET-MAD (100 atoms): 241 s on 16 vCPUs (AMD EPYC).", "a search for a fragment's poses among spectators with the learned potential PET-MAD (128 atoms): 830 s on 16 vCPUs (AMD EPYC).", "r²SCAN+rVV10 single point on a slab in our DFT code, with a search for lower electronic states, 2 runs (124 to 128 atoms): 201 to 312 s each on 16 vCPUs (AMD EPYC).", "optB88-vdW single point on a slab in our DFT code, with a search for lower electronic states, 2 runs (124 to 128 atoms): 42 to 80 s each on 16 vCPUs (AMD EPYC).", "RPBE single point on a slab in our DFT code, with a search for lower electronic states, 2 runs (124 to 128 atoms): 60 to 122 s each on 16 vCPUs (AMD EPYC, Intel Xeon).", "rev-vdW-DF2 force constants of an adsorbate by finite differences in our DFT code (128 atoms): 476 s on 16 vCPUs (AMD EPYC)."]}